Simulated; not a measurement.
{"formula": "Sr2GeO4", "space_group": "Fddd", "property": "dielectric response", "method": {"name": "r²SCAN perturbation theory, at 0 K", "program": "dft", "known_error": "In our tests against measurements, in r²SCAN, electronic permittivities of main-group and closed-shell compounds were typically 4% too high (65 crystals), and static ones under 20 were 4% off (85, mostly measured at room temperature)."}, "notes": ["The indices and the reflectance, at normal incidence, hold well below the gap and above the vibrations, and the polarisability is by Clausius and Mossotti's relation. A single permittivity is a mean over directions, and the single index and the reflectance follow from the mean electronic permittivity. The principal indices are listed lowest first, and the birefringence is their spread.", "Tensors have x along a and y in the plane of a and b, and a Born tensor is that of the atom at its site's listed position, with a row for each direction of the field.", "The listed frequencies are harmonic, at Γ and transverse, with each degenerate set given once. Stability away from Γ wasn't calculated.", "The remaining notes are on the crystal's structure and ground state.", "The gap in r²SCAN is typically 20 to 30% too narrow, by our tests."], "structure": {"origin_choice": 2, "cell": {"a": 6.574, "b": 10.463, "c": 13.05}, "sites": [["Sr", "16f", 0.125, 0.439, 0.125], ["Ge", "8a", 0.125, 0.125, 0.125], ["O", "32h", 0.0327, 0.2689, 0.4441]], "relaxed_in": "r²SCAN", "starting_structure": "a calculated one from the Alexandria database"}, "values": {"static_permittivity": 8.4, "electronic_permittivity": 3.05, "ionic_permittivity": 5.35, "refractive_index": 1.75, "principal_refractive_indices": [1.737, 1.75, 1.753], "birefringence": 0.016, "reflectance_below_the_gap": 0.074, "electronic_polarisability_Å3_per_formula_unit": 10.9, "static_permittivity_tensor": [[9.38, 0, 0], [0, 8.32, 0], [0, 0, 7.51]], "electronic_permittivity_tensor": [[3.06, 0, 0], [0, 3.07, 0], [0, 0, 3.02]], "born_charges_e": [{"site": "Sr", "mean": 2.44, "tensor": [[2.44, 0, 0], [0, 2.27, 0], [-0.02, 0, 2.6]]}, {"site": "Ge", "mean": 2.88, "tensor": [[2.84, 0, 0], [0, 3.2, 0], [0, 0, 2.59]]}, {"site": "O", "mean": -1.94, "tensor": [[-1.93, 0.3, -0.3], [0.33, -1.94, 0.06], [-0.36, 0.08, -1.95]]}], "infrared_active_frequencies_cm-1": [105, 154, 169, 175, 195, 248, 250, 253, 341, 350, 397, 664, 685, 710], "permittivity_that_each_adds": [0.02, 0.04, 1.47, 1.1, 0.58, 0.05, 0.08, 0.07, 0.34, 0.67, 0.44, 0.16, 0.19, 0.14], "other_optical_frequencies_cm-1": [68, 73, 106, 120, 140, 152, 170, 171, 181, 185, 203, 232, 272, 293, 336, 364, 378, 398, 431, 434, 691, 694, 724, 740, 746], "highest_polar_longitudinal_frequency_cm-1": 770}, "ground_state": {"method": "r²SCAN", "program": "dft", "energy_above_hull_meV_per_atom": 22, "magnetic_order": "none"}, "notes_on_the_results": {"notes": ["Of the 5.35 that the ions add to the mean permittivity, 1.47 comes from the vibration at 169 cm⁻¹ (kinetic energy 42% Sr, 32% O and 26% Ge), 1.10 from that at 175 cm⁻¹ (39% Sr, 35% O and 26% Ge) and 0.67 from that at 350 cm⁻¹ (82% O and 14% Ge). The polar vibrations' mean frequency, weighted by what each adds and taken over inverse squares, is 212 cm⁻¹.", "The lowest optical vibration's kinetic energy is 62% Sr, 24% Ge and 14% O, and the highest one's 100% O.", "The structure's symmetry forbids piezoelectricity.", "The remaining notes are on the crystal's structure and ground state.", "The crystal lies 22 meV per atom above another structure of this formula, one from the Materials Project in space group Pna2_1."]}, "run_times": {"this_property": ["r²SCAN DFPT Γ-point phonons, permittivity and Born charges with their ground state (14 atoms, 45 k-points, further k-points of its own for the field's response): 28 s on 16 vCPUs (AMD EPYC)."]}}